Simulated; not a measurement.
{"formula": "Sr2Ti6O11N2", "space_group": "Cm", "property": "spin–orbit splittings at the band edges", "method": {"name": "r²SCAN with spin–orbit coupling", "program": "dft", "known_error": "In our tests on 11 semiconductors with no atom heavier than tellurium, r²SCAN's split-off energies were typically 5% under the measured ones (in Carrier and Wei, arXiv:cond-mat/0403409), while its gaps are usually too narrow, and its spin splittings have had only one test against measurement (Sakano et al., arXiv:1205.3005)."}, "notes": ["The bands, and so the gap, were made self-consistent with spin–orbit coupling, with no atom moved.", "Coordinates of k are in the reciprocal axes of the conventional cell.", "The remaining notes are on the crystal's structure and ground state.", "The gap in r²SCAN is typically 20 to 30% too narrow, by our tests."], "structure": {"cell": {"a": 15.09, "b": 3.804, "c": 9.232, "beta": 97.84}, "sites": [["Sr", "2a", 0, 0, 0], ["Sr", "2a", 0.0973, 0, 0.5472], ["Ti", "2a", 0.306, 0, 0.9872], ["Ti", "2a", 0.3886, 0, 0.3228], ["Ti", "2a", 0.4341, 0, 0.6767], ["Ti", "2a", 0.6653, 0, 0.8557], ["Ti", "2a", 0.7186, 0, 0.2009], ["Ti", "2a", 0.7861, 0, 0.5291], ["O", "2a", 0.254, 0, 0.1914], ["O", "2a", 0.3078, 0, 0.5144], ["O", "2a", 0.3906, 0, 0.8605], ["O", "2a", 0.4324, 0, 0.154], ["O", "2a", 0.4827, 0, 0.468], ["O", "2a", 0.6211, 0, 0.0627], ["O", "2a", 0.6782, 0, 0.3776], ["O", "2a", 0.7126, 0, 0.6633], ["O", "2a", 0.7978, 0, 0.0189], ["O", "2a", 0.8502, 0, 0.3335], ["O", "2a", 0.9074, 0, 0.645], ["N", "2a", 0.1949, 0, 0.8733], ["N", "2a", 0.5496, 0, 0.7603]], "relaxed_in": "r²SCAN", "starting_structure": "a calculated one from the Materials Project"}, "values": {"r²SCAN_gap_without_the_coupling_eV": 2.62, "r²SCAN_gap_with_the_coupling_eV": 2.62, "valence_top_at": "Γ", "conduction_bottom_at": "near k = (0.83, 0, −0.5)", "valence_spin_splitting_meV": 0, "valence_spin_splitting_coefficient_α_eV_Å": "under 0.05", "conduction_spin_splitting_meV": 1, "conduction_spin_splitting_coefficient_α_eV_Å": "under 0.05"}, "ground_state": {"method": "r²SCAN", "program": "dft", "energy_above_hull_meV_per_atom": 41, "magnetic_order": "none"}, "notes_on_the_results": {"notes": ["Without the coupling, neither edge is a threefold level that lies clear of the other bands, so no split-off energy is given.", "Spins at the valence edge: the band's two branches lie within 1 meV of each other. Near Γ they have no splitting that is linear in k, or one with a coefficient under 0.05 eV Å. The fit gives about 0.006, which is too small to be resolved here.", "Spins at the conduction edge: the band's two branches lie within 1 meV of each other. Near the zone-boundary point k = (1, 0, −0.5) they have no splitting that is linear in k, or one with a coefficient under 0.05 eV Å. The fit gives about 0.015, which is too small to be resolved here."]}, "run_times": {"this_property": ["r²SCAN+SOC single point with band energies (21 atoms, 40 k-points, with a search for the band edges over many further k-points): 2.4 min on 16 vCPUs (AMD EPYC)."]}}